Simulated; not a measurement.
{"formula": "Ba2MgC6O6N6", "space_group": "R-3", "property": "surface energy and band edges", "of": {"face": "(1 0 -1 1)", "termination": "N, with N at 0.57 Å beneath it as cut"}, "method": {"name": "r²SCAN on a slab", "program": "dft"}, "notes": ["The cut isn't flat, but goes round some atoms.", "The cut breaks 9.5 C–N (1.34 to 1.35 Å) and 4.8 Ba–O (2.93 Å) bonds per nm², for the two new faces together.", "The slab is bare and stoichiometric. A learned potential (PET-OMat) chose its cut and starting positions, from which r²SCAN relaxed it.", "The remaining notes are on the crystal's structure and ground state.", "The gap in r²SCAN is typically 20 to 30% too narrow, by our tests."], "caution": "Some of these results are doubtful; see the notes after them.", "structure": {"cell": {"a": 6.986, "c": 16.975}, "sites": [["Ba", "6c", 0, 0, 0.216], ["Mg", "3a", 0, 0, 0], ["C", "18f", 0.0583, 0.2121, 0.5896], ["O", "18f", 0.0265, 0.7772, 0.0778], ["N", "18f", 0.0595, 0.219, 0.4101]], "relaxed_in": "r²SCAN", "starting_structure": "a measured one from the Crystallography Open Database", "slab": {"atoms": 42, "thickness_A": 11.4, "surface_cell": {"a": 6.99, "b": 6.95, "gamma": 120.2}}}, "values": {"surface_energy_J_per_m2": null, "ionisation_energy_eV": null, "electron_affinity_eV": null}, "ground_state": {"method": "r²SCAN", "program": "dft", "energy_above_hull_meV_per_atom": 2, "magnetic_order": "none"}, "notes_on_the_results": {"notes": ["More than 3.5 Å below the face, neighbouring atoms move 0.9 Å against each other as the slab relaxes, so it may no longer be a piece of this crystal. So its figures are unreliable, and none is given as a value."], "on_the_method": {"known_error": "None applies, since it gives no value."}}, "run_times": {"this_property": ["The learned potential PET-OMat, first guess at the structure, which DFT may not use (21 atoms): 7 s on 4 vCPUs (Intel Xeon).", "The learned potential PET-OMat, screening and relaxations of candidate slabs, 3 runs (at most 128 atoms): from 2.3 min (1 face) to 11 min (13 faces) on 16 vCPUs, summing to 17 min.", "r²SCAN relaxation in a fixed cell (42 atoms, 9 k-points, cell with vacuum, 6 steps): 30 s on 4 vCPUs (Intel Xeon Platinum 8488C).", "r²SCAN relaxation in a fixed cell, 4 runs (9 k-points, cell with vacuum): from 16 s (63 atoms, 2 steps) to 72 s (63 atoms, 7 steps) on 16 vCPUs (AMD EPYC), summing to 3.0 min.", "r²SCAN single point, 5 runs: from 7 s (21 atoms, 45 k-points) to 23 s (42 atoms, 9 k-points, cell with vacuum) on 4 vCPUs, summing to 77 s.", "r²SCAN single point, 5 runs (cell with vacuum): from 14 s (42 atoms, 9 k-points) to 30 s (105 atoms, 9 k-points) on 16 vCPUs (AMD EPYC), summing to 96 s.", "r²SCAN single point with band energies, 2 runs (9 k-points, cell with vacuum): 17 s (63 atoms, bands at 8 k-points) and 96 s (105 atoms, bands at 20 k-points) on 16 vCPUs (AMD EPYC).", "r²SCAN single point with band energies (21 atoms, 3×3×3 k-mesh, bands at 1 k-point): 8 s on 4 vCPUs (AMD EPYC).", "HSE06 single point with band energies (21 atoms, 3×3×3 k-mesh, bands at 2 k-points): 22 s on 16 vCPUs (AMD EPYC).", "HSE06 single point, 2 runs (4 k-points, cell with vacuum): 2.0 min (42 atoms) and 17 min (63 atoms) on 16 vCPUs (AMD EPYC).", "Together these used 12 vCPU-hours.", "These runs were for 3 cuts of its faces together."]}}